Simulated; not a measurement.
{"formula": "Na3CuCl6", "space_group": "R-3m", "property": "band gap", "method": {"name": "HSE06, without phonons or spin–orbit coupling", "program": "dft", "known_error": "In our tests on 44 magnetic insulators of 3d metals, HSE06 missed the measured gap, mostly an edge of absorption, by 0.7 eV on average, and was usually too wide."}, "notes": ["Whether the gap is direct is judged in the zone of the magnetic cell, which is twice as large as the crystal's primitive cell and folds its bands.", "HSE06 can hold up moments and open a false gap in a compound of more than divalent copper that is really a metal.", "The remaining notes are on the crystal's structure and ground state.", "r²SCAN+rVV10 can choose the wrong magnetic order, or give one to a crystal that really has none."], "caution": "The crystal's structure or ground state is in some doubt; see the notes after the results.", "structure": {"cell": {"a": 10.972, "c": 7.12}, "sites": [["Na", "9d", 0.5, 0, 0.5], ["Cu", "3a", 0, 0, 0], ["Cl", "18h", 0.1026, 0.8974, 0.1876]], "relaxed_in": "r²SCAN+rVV10", "starting_structure": "a calculated one from the Alexandria database"}, "values": {"band_gap_eV": 1.49, "gap_type": "indirect", "least_direct_gap_eV": 1.56, "sizes_of_the_largest_moments_within_atomic_spheres_μB": {"Cu": 0.82, "Cl": 0.15}}, "ground_state": {"method": "r²SCAN+rVV10", "program": "dft", "energy_above_hull_meV_per_atom": 82, "band_gap_eV": 0.49, "magnetic_order": "antiferromagnetic"}, "notes_on_the_results": {"notes": ["The remaining notes are on the crystal's structure and ground state.", "A non-collinear magnetic order, of which none was calculated, is likely to be lower.", "In its magnetic order, a distortion strains the crystal by up to 0.7% and shifts atoms by up to 0.03 Å, which is averaged out in the structure that is given."]}, "run_times": {"this_property": ["HSE06 single point with band energies (20 atoms, 18 k-points, bands at 8 k-points, spin-polarised): 45 s on 16 vCPUs (AMD EPYC)."]}}